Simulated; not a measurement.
{"formula": "ScPd5Au6", "space_group": "Immm", "property": "relaxed structure and formation energy", "method": {"name": "r²SCAN", "program": "our DFT code", "known_error": "On alloys and other crystals with few anions or none in our tests, it missed measured formation enthalpies by 0.05 eV per atom and volumes by 1.5% on average. Its competing phases and elements may have used any of our builds. Put on one zero, their energies agreed within 0.13 meV per atom in nine of ten, but about one magnetic run in fifty ended in another state."}, "notes": ["A learned potential took the relaxation's first steps, and DFT finished it. No distortion of lower symmetry was looked for, except any that an order of spins or orbitals brings, so the crystal may be unstable against one.", "The values with spin–orbit coupling rest on a further run, with no atom moved. All the others leave it out. In our tests on six compounds, our DFT code and VASP differed by 0.01 eV per atom on average in the coupling's effect on the formation energy.", "The hull is built from a list of measured and predicted phases of these elements, in the same method. Most of those were relaxed by a learned potential and then loosely by DFT, which in a few left the potential's cell as it was.", "In our tests the cohesive energies of 22 transition metals missed by 0.4 eV per atom on average, and a compound carries its elements' errors in proportion.", "The states at the Fermi level are averaged over about 0.1 eV.", "A label such as Pd1 counts that element's sites, in the structure's order.", "The formation energy is relative to hcp Sc (ferromagnetic in r²SCAN, unlike the real metal; the moments lower that metal by about 40 meV per Sc atom), fcc Pd (ferromagnetic in r²SCAN, unlike the real metal; the moments lower that metal by about 10 meV per Pd atom) and fcc Au.", "Our list of phases has no other structure of this formula, so none was compared."], "structure": {"cell": {"a": 4.049, "b": 8.011, "c": 12.17}, "sites": [["Sc", "2a", 0, 0, 0], ["Pd", "2d", 0.5, 0, 0.5], ["Pd", "4i", 0, 0, 0.3309], ["Pd", "4j", 0.5, 0, 0.1583], ["Au", "4h", 0, 0.2421, 0.5], ["Au", "8l", 0, 0.2534, 0.1677]], "relaxed_in": "r²SCAN", "before_relaxation": {"source": "a calculated one from the Alexandria database", "space_group": "Immm", "cell": {"a": 4.087, "b": 8.112, "c": 12.244}, "sites": [["Sc", "2a", 0, 0, 0], ["Pd", "2d", 0.5, 0, 0.5], ["Pd", "4i", 0, 0, 0.3309], ["Pd", "4j", 0.5, 0, 0.1581], ["Au", "4h", 0, 0.2424, 0.5], ["Au", "8l", 0, 0.2529, 0.1676]]}}, "values": {"formation_energy_eV_per_atom": -0.351, "energy_above_hull_meV_per_atom": 26, "cohesive_energy_eV_per_atom": 4.11, "band_gap_eV": 0.0, "states_at_fermi_level_per_eV_per_atom": 0.41, "unenhanced_sommerfeld_coefficient_mJ_per_K2_per_mol_of_atoms": 0.97, "density_g_per_cm3": 14.8, "volume_Å3_per_atom": 16.45, "magnetic_order": "none", "formation_energy_with_spin_orbit_eV_per_atom": -0.362, "band_gap_with_spin_orbit_eV": 0.0, "states_at_fermi_level_with_spin_orbit_per_eV_per_atom": 0.43, "dimensions_of_bonding": 3, "is_polar": false, "nearest_neighbours_Å": {"Sc–Pd": 2.79, "Pd–Au": 2.8}, "neighbours": {"Sc": "4 Pd at 2.79 Å and 8 Au (4 at 2.88 and 4 at 2.89 Å) [cuboctahedron]", "Pd1": "8 Au (4 at 2.80 and 4 at 2.84 Å) and 4 Pd at 2.89 Å [cuboctahedron]", "Pd2": "8 Au (6 at 2.83 and 2 at 2.84 Å) and 4 Pd (2 at 2.89 and 2 at 2.92 Å) [cuboctahedron]", "Pd3": "2 Sc at 2.79 Å, 8 Au (2 at 2.82, 4 at 2.87 and 2 at 2.90 Å) and 2 Pd at 2.92 Å [cuboctahedron]", "Au1": "6 Pd (2 at 2.80, 2 at 2.82 and 2 at 2.83 Å), 4 Au at 2.87 Å and 2 Sc at 2.89 Å [cuboctahedron]", "Au2": "7 Pd at 2.83 to 2.90 Å, 4 Au (2 at 2.85 and 2 at 2.87 Å) and 1 Sc at 2.88 Å [cuboctahedron]"}, "lowest_mixture_of_other_formulas": [{"formula": "Pd3Au8", "space_group": "C2/m", "share_of_atoms": 0.367, "formation_energy_eV_per_atom": -0.099, "structure_is_from": "Alexandria"}, {"formula": "ScPd3Au2", "space_group": "Cmmm", "share_of_atoms": 0.367, "formation_energy_eV_per_atom": -0.645, "structure_is_from": "Alexandria"}, {"formula": "ScPd6Au5", "space_group": "Immm", "share_of_atoms": 0.267, "formation_energy_eV_per_atom": -0.39, "structure_is_from": "Alexandria"}], "energy_above_that_mixture_meV_per_atom": 26}, "notes_on_the_results": {"notes": ["No lower state came from starting with parallel spins."]}, "run_times": {"relaxation_and_ground_state": ["The learned potential PET-MAD, first guess at the structure, which DFT may not use (12 atoms): 19 s on 4 vCPUs (AMD EPYC).", "Our DFT code, r²SCAN single point, 5 runs (12 atoms): from 14 s (48 k-points, spin-polarised) to 34 s (432 k-points) on 4 vCPUs, summing to 1.8 min.", "Our DFT code, r²SCAN relaxation, 2 runs (12 atoms): 12 s (189 k-points, 6 steps) and 20 s (432 k-points, 5 steps) on 16 vCPUs (AMD EPYC).", "Our DFT code, r²SCAN single point with band energies (12 atoms, 288 k-points, bands at 193 k-points): 22 s on 16 vCPUs (AMD EPYC).", "Our DFT code, r²SCAN single point with density of states (12 atoms, 128 k-points, 1,024-point k-mesh for the density of states): 13 s on 16 vCPUs (AMD EPYC).", "Our DFT code, r²SCAN+SOC single point with density of states (12 atoms, 128 k-points, 1,024-point k-mesh for the density of states): 40 s on 16 vCPUs (AMD EPYC).", "Together these used 37 vCPU-minutes."]}}